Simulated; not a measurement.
{"formula": "Sc2ZrB6", "space_group": "P6/mmm", "property": "electric field gradients and quadrupole couplings", "method": {"name": "r²SCAN", "program": "dft", "known_error": "In our tests on 74 crystals, 83 quadrupole couplings of various elements lay typically 10% from the measured ones, and within 25% four times in five, though small ones can be far off."}, "notes": ["The gradients are for atoms at rest. Vzz is the tensor's principal value of largest size. A coupling is the size of eQVzz/h, for the isotope's tabulated quadrupole moment Q (Stone, IAEA, INDC(NDS)-0833, 2021)."], "caution": "Some of these results are doubtful; see the notes after them.", "values": {"sites": {"Sc": {"Vzz_1e21_V_per_m2": 1.26, "asymmetry": 0.0, "isotope": "45Sc", "quadrupole_coupling_size_MHz": 6.68, "highest_NQR_line_MHz": 1.43}, "Zr": {"Vzz_1e21_V_per_m2": 3.64, "asymmetry": 0.0, "isotope": "91Zr", "quadrupole_coupling_size_MHz": 15.5, "highest_NQR_line_MHz": 4.64}, "B": {"Vzz_1e21_V_per_m2": 0.4, "asymmetry": 0.26, "Vzz_axis": "along c", "isotope": "11B", "quadrupole_coupling_size_MHz": 0.39, "highest_NQR_line_MHz": 0.197}}}, "structure": {"cell": {"a": 5.459, "c": 3.532}, "sites": [["Sc", "2c", "1/3", "2/3", 0], ["Zr", "1a", 0, 0, 0], ["B", "6k", 0.3338, 0, 0.5]], "relaxed_in": "r²SCAN", "starting_structure": "a calculated one from the Alexandria database"}, "ground_state": {"method": "r²SCAN", "program": "dft", "energy_above_hull_meV_per_atom": 2, "magnetic_order": "none"}, "notes_on_the_results": {"notes": ["By Löwdin's projections, B's p orbital along the axis of Vzz holds 0.91 electrons, and the two across it 0.86 each on average. These counts move charge from anions to cations, so they compare only between sites with like neighbours, and to about 0.03 electron. In our tests an imbalance of under 0.2 electron followed the gradient poorly.", "At Sc and Zr, a coarser mesh of k-points may change the gradient by up to a quarter, or by 0.04 × 10²¹ V/m² where it is small."]}, "run_times": {"this_property": ["r²SCAN single point with electric field gradients (9 atoms, 5,175 k-points): 7 s on 16 vCPUs (AMD EPYC).", "r²SCAN single point with electric field gradients (9 atoms, 2,592 k-points): 13 s on 4 vCPUs (AMD EPYC).", "r²SCAN single point (9 atoms, 1,134 k-points): 9 s on 4 vCPUs (AMD EPYC).", "Together these used 3.3 vCPU-minutes."]}}